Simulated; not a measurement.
{"formula": "BaCu2GeSe4", "space_group": "P3_121", "property": "point defect", "of": {"defect": "Sb on Ge's site"}, "method": {"name": "r²SCAN+rVV10 supercell at one k-point, searched from several starting structures in PBEsol, corrected for its size, and set against HSE06's band edges", "program": "VASP 6.6.1, with our DFT code for the band edges and the permittivity, and pydefect 0.10.1 for the correction"}, "notes": ["Charges from +1 to −1 were calculated, in a supercell of 72 atoms whose images lie 11.2 Å apart. There, at one mean-value k-point, away from Γ, VASP relaxed eleven defect structures with PBEsol, and then, with r²SCAN+rVV10, the best at each charge that the defect held. A relaxation stops, often at its first step in the second functional, once it is predicted to gain under 4 meV more in the first or 8 meV in the second, and that gain is counted. One that runs out of steps may have up to 50 meV left. The size correction (after Kumagai and Oba) uses a static permittivity of 11.7 to 11.9 by axis.", "Only the nearest neighbours are listed, so longer bonds may be left out.", "The remaining notes are on the crystal's structure and ground state.", "r²SCAN+rVV10 puts Cu's and Ag's filled d levels too high, so such a compound's gap is typically 0.6 to 1.1 eV too narrow, and can close."], "caution": "Some of these results are doubtful; see the notes after them.", "values": {"host_band_gap_eV": 1.67, "stable_charges": [1, 0, -1], "transition_levels": [{"charges": "+1/0", "above_valence_band_eV": 0.87, "below_conduction_band_eV": 0.8}, {"charges": "0/-1", "above_valence_band_eV": 1.22, "below_conduction_band_eV": 0.45}], "formation_energy_with_fermi_level_at_valence_band_top_eV": {"+1": 0.16, "0": 1.03, "-1": 2.25}, "formation_energy_with_fermi_level_in_mid_gap_eV": 0.99, "growth_for_these_energies": {"favours_the_defect": "most", "chemical_potentials_from_elements_at_0_K_eV": {"Sb": -0.21, "Ge": -0.57}, "in_equilibrium_with": ["the phases into which the crystal would decompose, in its place", "elemental Cu", "solid Ba₂GeSe₄ from the Materials Project", "solid Cu₃GeSe₄ from OQMD", "solid Cu₃Se₂ from the Materials Project", "solid BaCuSbSe₃ (structure by analogy)"]}, "unpaired_electrons": {"+1": 0, "0": 1, "-1": 0}, "capture_of_a_carrier": {"charge_before": 0, "captures": "hole", "zero_phonon_line_eV": 0.87, "relaxation_energy_eV": 0.2, "mean_phonon_energy_meV": 19, "huang_rhys_factor": 10.4, "classical_barrier_to_nonradiative_capture_eV": 0.57, "emission_peak_if_radiative_eV": 0.67, "emission_width_at_300_K_eV": 0.24}}, "structure": {"cell": {"a": 6.493, "c": 16.159}, "sites": [["Ba", "3a", 0.4508, 0, "1/3"], ["Cu", "6c", 0.0752, 0.4289, 0.4217], ["Ge", "3b", 0.2866, 0, "5/6"], ["Se", "6c", 0.0372, 0.5317, 0.0517], ["Se", "6c", 0.1054, 0.7706, 0.4965]], "relaxed_in": "r²SCAN+rVV10", "starting_structure": "a calculated one from the Materials Project"}, "ground_state": {"method": "r²SCAN+rVV10", "program": "our DFT code", "energy_above_hull_meV_per_atom": 10, "magnetic_order": "none"}, "notes_on_the_results": {"notes": ["Aligned by the mean electrostatic potential, HSE06's valence-band top lies 0.51 eV below r²SCAN+rVV10's, and its conduction-band bottom 0.28 eV above r²SCAN+rVV10's, whose gap is 0.87 eV with the supercell's settings. Unless it is said below, a deep level stays put while those edges move, so its depth changes by that edge's shift.", "At a charge of +1, it has 4 Se at 2.55 Å, where Ge had 4 Se at 2.38 Å. At a charge of 0, with one unpaired electron and 66% of the atoms' spin on four Se and one Sb, it has 4 Se at 2.63 Å, where Ge had 4 Se at 2.38 Å. At a charge of −1, it has 4 Se at 2.64 to 2.71 Å, where Ge had 4 Se at 2.38 Å, and lies 0.4 Å off the site.", "These energies put the crystal 10 meV per atom above its competing phases of other formulas, which is within the functional's error, so it is taken as level with them, which narrows the chemical potentials' range or fixes them.", "At a charge of 0 the defect can capture a hole from the valence-band top, which frees 0.87 eV. The atoms then move, by 2.4 amu^½ Å in mass-weighted distance, and give 0.20 eV to phonons, so the emission peaks at 0.67 eV. Of that relaxation, 0.03 eV is the correction for the cell's size, mostly for the ions' polarisation beyond it. The motion and its forces are only those within the cell. By the forces that set off that motion, the phonons' mean energy is 19 meV, and so the Huang–Rhys factor is 10. That makes the band 0.14 eV wide at half its height in the cold, and 0.24 eV at 300 K. The two states' parabolas cross 0.57 eV up, which is the classical barrier to capture without light. Any error in HSE06's gap passes into these energies. Stiff modes rule the phonons' mean energy, so the Huang–Rhys factor is a lower bound. In our tests in GaN, this method's emission peaks were 0.15 to 0.9 eV too low.", "These further numbers aren't settled. At a charge of 0 the search for a trapped electron found one that is bound by 0.73 eV, but only 13% of it lies on its leading atom. The distortion that traps the electron costs 0.16 eV, so that its light would peak at 0.78 eV."], "on_the_method": {"known_error": "Twenty donors' levels were 0.15 eV from measured ones on average, but the seven deeper than 0.1 eV were 0.4 off and the worst 1.4; formation energies were 0.5 eV off for Schottky and Frenkel pairs, nearly all in halides, and a like calculation of neutral oxygen vacancies was 0.8 eV off."}}, "run_times": {"this_property": ["Our DFT code, r²SCAN single point, 2 runs (24 atoms): 37 s (36 k-points) and 69 s (72 k-points) on 4 vCPUs (AMD EPYC).", "Our DFT code, r²SCAN single point with band energies, 2 runs (24 atoms, 50 k-points): 24 s (bands at 7 k-points) and 50 s (bands at 51 k-points) on 16 vCPUs (AMD EPYC).", "Our DFT code, r²SCAN single point with band energies (24 atoms, 50 k-points, bands at 3 k-points): 61 s on 4 vCPUs (AMD EPYC).", "Our DFT code, HSE06 single point with band energies (24 atoms, 36 k-points, bands at 3 k-points): 4.2 min on 32 vCPUs (AMD EPYC).", "Our DFT code, r²SCAN single point with band energies (24 atoms, 50 k-points, bands at 4 k-points): 36 s on 4 vCPUs (AMD EPYC).", "Our DFT code, r²SCAN DFPT Γ-point phonons, permittivity and Born charges with their ground state (24 atoms, 50 k-points, 147-point k-mesh for the density and further k-points of its own for the field's response): 8.6 min on 16 vCPUs (AMD EPYC).", "pydefect, finite-size charge corrections, 18 runs: 2 to 4 s each on 4 vCPUs, summing to 50 s.", "Its runs, timed or not, include those on the perfect crystal, and any on an element, but not those behind its hull of competing phases."]}}